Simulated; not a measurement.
{"formula": "Ba2BiRuO6", "space_group": "Fm-3m", "property": "band gap", "method": {"name": "HSE06, without phonons or spin–orbit coupling", "program": "dft", "known_error": "In our one test on a magnet of a 4d or 5d metal HSE06's gap was about 2 eV wider than the measured one, and in 44 magnetic insulators of 3d metals it missed by 0.7 eV on average."}, "notes": ["Whether the gap is direct is judged in the zone of the magnetic cell, which is twice as large as the crystal's primitive cell and folds its bands.", "Spin–orbit coupling, which is left out, may change this gap.", "The remaining notes are on the crystal's structure and ground state.", "The magnetic orders were compared without spin–orbit coupling, which is strong on Ru, and can change which is lowest.", "r²SCAN can choose the wrong magnetic order, or give one to a crystal that really has none."], "structure": {"cell": {"a": 8.487}, "sites": [["Ba", "8c", 0.25, 0.25, 0.25], ["Bi", "4a", 0, 0, 0], ["Ru", "4b", 0.5, 0.5, 0.5], ["O", "24e", 0.2691, 0, 0]], "relaxed_in": "r²SCAN", "starting_structure": "a calculated one from the Alexandria database"}, "values": {"band_gap_eV": 1.49, "gap_type": "indirect, but nearly direct", "least_direct_gap_eV": 1.52, "band_gap_with_spin_orbit_eV": null}, "ground_state": {"method": "r²SCAN", "program": "dft", "energy_above_hull_meV_per_atom": 0, "band_gap_eV": 0.82, "band_gap_with_spin_orbit_eV": 0.7, "magnetic_order": "antiferromagnetic"}, "notes_on_the_results": {"notes": ["HSE06 with spin–orbit coupling isn't set up here for magnets. The change that the coupling makes in r²SCAN would leave a gap of 1.38 eV, but what it does to this partly filled shell there needn't hold in HSE06."]}, "run_times": {"this_property": ["HSE06 single point with band energies (20 atoms, 32 k-points, bands at 1 k-point, spin-polarised): 65 s on 16 vCPUs (Intel Xeon)."]}}